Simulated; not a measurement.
{"formula": "CuMnS2", "space_group": "P-4m2", "property": "electric field gradients and quadrupole couplings", "method": {"name": "r²SCAN", "program": "dft", "known_error": "In our tests on 74 crystals, none a known magnet or with a U, 83 quadrupole couplings lay typically 10% from the measured ones, but small ones can be far off, and in four salts with nearly degenerate d orbitals Fe's Mössbauer splittings were mostly 1.6 to 3 times too large."}, "notes": ["The gradients are for atoms at rest. Vzz is the tensor's principal value of largest size. A coupling is the size of eQVzz/h, for the isotope's tabulated quadrupole moment Q (Stone, IAEA, INDC(NDS)-0833, 2021).", "The gradients are those of the magnetic state, whose order, uneven filling of the orbitals or slight distortion can give a site a gradient or an asymmetry that the structure's symmetry forbids. Where it makes a site's atoms differ, the largest is given. An NQR line leaves out the hyperfine field of that order, which would split it.", "The remaining notes are on the crystal's structure and ground state.", "Without a U, r²SCAN can turn an insulating sulfide or selenide with moments into a metal, as r²SCAN did GaV₄S₈ in our tests, though most such metals had no gap in HSE06 either.", "r²SCAN can give a metal moments that are too large, or that the real one lacks, and can choose the wrong order."], "caution": "Some of these results are doubtful; see the notes after them.", "structure": {"cell": {"a": 3.786, "c": 5.285}, "sites": [["Cu", "1a", 0, 0, 0], ["Mn", "1c", 0.5, 0.5, 0.5], ["S", "2g", 0, 0.5, 0.2383]], "relaxed_in": "r²SCAN", "starting_structure": "a calculated one from the Open Quantum Materials Database"}, "values": {"sites": {"Cu": {"Vzz_1e21_V_per_m2": -0.71, "asymmetry": 0.0, "Vzz_axis": "along c", "isotope": "63Cu", "quadrupole_coupling_size_MHz": 3.79, "highest_NQR_line_MHz": 1.89}, "Mn": {"Vzz_1e21_V_per_m2": 0.1, "asymmetry": 0.0, "isotope": "55Mn", "quadrupole_coupling_size_MHz": 0.792, "highest_NQR_line_MHz": 0.238}, "S": {"Vzz_1e21_V_per_m2": -0.8, "asymmetry": 0.74, "isotope": "33S", "quadrupole_coupling_size_MHz": 1.34, "highest_NQR_line_MHz": 0.73}}}, "ground_state": {"method": "r²SCAN", "program": "dft", "energy_above_hull_meV_per_atom": 15, "magnetic_order": "ferromagnetic"}, "notes_on_the_results": {"notes": ["By Löwdin's projections, Cu's d orbitals hold 9.65 electrons, and dxy + dx²−y² − (dxz + dyz)/2 − dz² is −0.04, with z along the axis of Vzz. These counts move charge from anions to cations, so they compare only between sites with like neighbours, and to about 0.03 electron. A positive imbalance makes Vzz more positive, but uneven p orbitals, which aren't counted, often outweigh it.", "At Mn and S, a coarser mesh of k-points may change the gradient by up to a quarter, or by 0.04 × 10²¹ V/m² where it is small.", "The remaining notes are on the crystal's structure and ground state.", "The Mn ions lie on a symmetry axis and, by a rough count from the net moment, may have their d level partly filled, and no run started from a Jahn–Teller distortion that alternates from ion to ion. So r²SCAN could have missed a gap that needs such a distortion, or an order of the orbitals or charges."]}, "run_times": {"this_property": ["r²SCAN single point with electric field gradients, 2 runs (4 atoms, spin-polarised): 56 s (13,230 k-points) and 59 s (4,950 k-points) on 16 vCPUs.", "r²SCAN single point (4 atoms, 2,704 k-points, spin-polarised): 2.1 min on 4 vCPUs (Intel Xeon).", "Together these used 39 vCPU-minutes."]}}